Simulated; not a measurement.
{"formula": "Sr2ScIrO6", "space_group": "C2/m", "property": "band gap", "method": {"name": "HSE06, without phonons or spin–orbit coupling", "program": "dft", "known_error": "In our one test on a magnet of a 4d or 5d metal HSE06's gap was about 2 eV wider than the measured one, and in 44 magnetic insulators of 3d metals it missed by 0.7 eV on average."}, "notes": ["The least direct gap is taken within one spin.", "HSE06's band edges were sought on its k-mesh, at points where the ground state's bands lie at or near their edges, and where its own levels pointed to a narrower gap. So a place that symmetry doesn't fix is usually taken from those bands, and is only rough.", "HSE06 with spin–orbit coupling isn't set up here for magnets.", "Spin–orbit coupling, which is left out, may change this gap.", "An atomic sphere holds only a third to three quarters of a 4d or 5d ion's spin.", "Coordinates of k are in the reciprocal axes of the conventional cell.", "The remaining notes are on the crystal's structure and ground state.", "Without a U, r²SCAN can turn an insulating oxide or halide with moments into a metal.", "The magnetic orders were compared without spin–orbit coupling, which is strong on Ir, and can change which is lowest.", "r²SCAN can give a metal moments that are too large, or that the real one lacks, and can choose the wrong order."], "caution": "Some of these results are doubtful; see the notes after them.", "structure": {"cell": {"a": 9.757, "b": 5.629, "c": 5.68, "beta": 125.43}, "sites": [["Sr", "4i", 0.2491, 0, 0.746], ["Sc", "2a", 0, 0, 0], ["Ir", "2d", 0, 0.5, 0.5], ["O", "4i", 0.2573, 0, 0.2042], ["O", "8j", 0.0279, 0.2563, 0.2854]], "relaxed_in": "r²SCAN", "starting_structure": "a calculated one from the Materials Project"}, "values": {"band_gap_eV": 0.55, "gap_type": "indirect", "valence_top_at": "near k = (0, 0.33, 0.5)", "conduction_bottom_at": "Γ", "least_direct_gap_eV": 1.09, "least_direct_gap_at": "near k = (0.13, 0.4, 0.13)", "band_gap_with_spin_orbit_eV": null, "sizes_of_the_largest_moments_within_atomic_spheres_μB": {"Ir": 0.92, "O": 0.12}}, "ground_state": {"method": "r²SCAN", "program": "dft", "energy_above_hull_meV_per_atom": 0, "band_gap_eV": 0.0, "band_gap_with_spin_orbit_eV": 0.0, "magnetic_order": "ferromagnetic"}, "notes_on_the_results": {"notes": ["Both edges belong to the minority spin.", "HSE06 can hold up moments and open a false gap in a compound of a 4d or 5d metal that is really a metal, as many ruthenates and molybdates are.", "The structure was relaxed as a metal's, since r²SCAN leaves it no gap.", "The remaining notes are on the crystal's structure and ground state.", "By the formula's charges, its Ir has four 5d electrons, and in an octahedron spin–orbit coupling usually leaves such an ion with no moment (J = 0). So the real crystal may well have no moments on Ir, and no order of them. In our tests K₂OsBr₆ and Ba₂YIrO₆ kept their moments even with the coupling, though both are really non-magnetic (Warzanowski et al., doi:10.1103/PhysRevB.108.125120, 2023; and Hammerath et al., arXiv:1707.06027, 2017)."]}, "run_times": {"this_property": ["HSE06 single point with band energies, 2 runs (10 atoms, 5×5×5 k-mesh, spin-polarised): 47 s (bands at 12 k-points) and 74 s (bands at 14 k-points) on 16 vCPUs (AMD EPYC).", "PBEsol+U single point, 4 runs (10 atoms, 3×3×3 k-mesh, spin-polarised): 6 to 19 s each on 4 vCPUs (AMD EPYC), summing to 39 s.", "PBEsol+U search for the lowest filling of the orbitals (10 atoms, 3×3×3 k-mesh, spin-polarised, light settings): 54 s on 4 vCPUs (AMD EPYC).", "PBEsol+U single point, 3 runs (10 atoms, 3×3×3 k-mesh, spin-polarised): 6 to 9 s each on 4 vCPUs (AMD EPYC), summing to 24 s.", "HSE06 single point with band energies (10 atoms, 5×5×5 k-mesh, bands at 12 k-points, spin-polarised): 5.7 min on 16 vCPUs (AMD EPYC).", "Together these used 2.2 vCPU-hours."]}}